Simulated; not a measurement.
{"formula": "FeInUS3", "space_group": "Cmcm", "property": "orbital make-up of the electronic states", "method": {"name": "r²SCAN, with Löwdin's projections of the states", "program": "our DFT code", "known_error": "In our tests on 61 crystals, our DFT code and VASP agreed within 0.05 eV on a centre and 1 point on a share nine times in ten, but another choice of orbitals often changes a share by 10 to 60% of itself, and typically moves a centre by 0.1 eV, or by 0.3 for an early metal's d and 0.7 for a metal's p."}, "notes": ["Our DFT code projects the states on free atoms' orbitals, made orthogonal by Löwdin's method, and our own script averages over energy, so counts and shares are approximate.", "A shell's centre is the mean energy of the middle 80% of its filled states, over all its element's atoms, and its marks are the means around their 10% and 90% points. Its count includes its share of the bonds, so a formally empty shell has one too.", "Energies are from the Fermi level, and states are counted down to −12 eV, or −17 for In 5s, In 5p, U 6d and S 3p. A shell may have gaps between its marks, so its centre is a mean and needn't be a level. Weight in a distant band can pull a mark far out, and the centre too.", "In reality the 5f states of U are much changed by spin–orbit coupling and by correlation, which are left out, so their figures are only a rough guide.", "Densities of states are of both spins, and are converged to about 5%, except beside narrow peaks and in dips. Those at the Fermi level are averaged over about 0.1 eV, so beside a steep edge they take in its tail.", "The rest of the states lies in shells that aren't named, such as most elements' outer s, or in no orbital, as between the atoms. Most metals' empty p shells aren't projected on, so their neighbours' counts and shares take in part of that weight.", "The d shell of U is wide enough to take in part of the neighbours' states, so its weight in the filled states and at the Fermi level can be too high.", "These states are calculated without spin–orbit coupling, which would split In 5p.", "The remaining notes are on the crystal's structure and ground state.", "A partly filled 5f shell has several states in r²SCAN, and a calculation can end in one that is up to 0.1 eV per atom above the lowest, with another gap and another ranking of the magnetic orders. In our tests, r²SCAN's volumes for metals with moments on uranium ran from 4% too small to 7% too large.", "DFT can miss strong correlation in the 5f bands of uranium, so the real states at the Fermi level may be quite different.", "Without a U, r²SCAN can turn an insulating sulfide or selenide with moments into a metal, as r²SCAN did GaV₄S₈ in our tests, though most such metals had no gap in HSE06 either.", "r²SCAN can give a metal moments that are too large, or that the real one lacks, and can choose the wrong order.", "r²SCAN puts the magnetic metals Cr, Fe and Co too low in energy beside many of their compounds, so this crystal's energy above the hull may be too high."], "caution": "The crystal's structure or ground state is in some doubt; see the notes after the results.", "structure": {"cell": {"a": 3.852, "b": 14.446, "c": 10.347}, "sites": [["Fe", "4c", 0, 0.468, 0.25], ["In", "4c", 0, 0.7552, 0.25], ["U", "4a", 0, 0, 0], ["S", "4c", 0, 0.0619, 0.25], ["S", "8f", 0, 0.3751, 0.0692]], "relaxed_in": "r²SCAN", "starting_structure": "a calculated one from the Alexandria database"}, "values": {"filled_shells": {"Fe 3d": {"electrons_per_atom": 6.5, "centre_eV": -3.31, "lower_mark_eV": -5.2, "upper_mark_eV": -0.8}, "In 5s": {"electrons_per_atom": 1.9, "centre_eV": -3.73, "lower_mark_eV": -6.3, "upper_mark_eV": -1.7}, "In 5p": {"electrons_per_atom": 0.9, "centre_eV": null, "lower_mark_eV": null, "upper_mark_eV": -1.7}, "U 6d": {"electrons_per_atom": 2.6, "centre_eV": null, "lower_mark_eV": null, "upper_mark_eV": -1.0}, "U 5f": {"electrons_per_atom": 2.9, "centre_eV": -1.05, "lower_mark_eV": -3.5, "upper_mark_eV": -0.3}, "S 3p": {"electrons_per_atom": 4.5, "centre_eV": -3.96, "lower_mark_eV": -5.7, "upper_mark_eV": -2.1}}, "states_at_the_fermi_level_per_eV_per_atom": 0.43, "mean_states_per_eV_per_atom_in_ranges_from_the_fermi_level": {"−1.5 to 0 eV": 0.5, "−0.3 to 0 eV": 0.39, "0 to 0.3 eV": 0.4, "0 to 1.5 eV": 0.91}, "shares_at_the_fermi_level_percent": {"Fe 3d": 40, "U 5f": 35, "U 6d": 11, "S 3p": 9, "In 5p": 2, "the rest": 3}, "states_at_the_fermi_level_per_eV_per_atom_of_its_element": {"Fe 3d": 1.02, "In 5s": 0.004, "In 5p": 0.054, "U 6d": 0.29, "U 5f": 0.88, "S 3p": 0.075}}, "ground_state": {"method": "r²SCAN", "program": "our DFT code", "energy_above_hull_meV_per_atom": 93, "magnetic_order": "ferrimagnetic", "kind_of_order_is_decided_in_this_method": false}, "notes_on_the_results": {"notes": ["Part of In 5p lies far down, among the s bands, which pull its lower mark down to −13.4 eV, and can pull its centre too, which comes out at −5.22 eV, so neither is given as a value.", "Part of U 6d lies far down, among the s bands, which pull its lower mark down to −13.6 eV, and can pull its centre too, which comes out at −5.06 eV, so neither is given as a value.", "Within 1.5 eV of the Fermi level the density of states, per eV and atom and averaged over about 0.1 eV, is highest (2.02) at the upper end of that range. Within 1.5 eV of the Fermi level it is lowest (0.24) at −1.40 eV.", "The remaining notes are on the crystal's structure and ground state.", "The ground state's moments on uranium are the spins alone, without the orbital moments that spin–orbit coupling brings. The real moments on uranium, and their order, may be quite different, and in many such metals they vanish.", "The magnetic order is undecided, since the lowest states are too close to rank with confidence.", "Its orders lie further apart than couplings of spins could put them, mostly by their fillings of the 5f orbitals, so the order is in doubt."]}, "run_times": {"this_property": ["Our DFT code, r²SCAN single point with density of states (12 atoms, 400 k-points, 2,268-point k-mesh for the density of states, spin-polarised): 3.0 min on 16 vCPUs (Intel Xeon)."]}}